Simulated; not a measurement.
{"formula": "Ta3Nb13", "space_group": "Amm2", "property": "plasma frequency and Fermi velocity", "method": {"name": "r²SCAN", "program": "The DFT code and BoltzTraP2 26.3.1", "known_error": "In our tests on 28 metals, its plasma frequencies missed the measured ones by 13% in the median and were mostly too high, most of all in the magnets Fe and FeSn, at 1.7 and 2.6 times the measured."}, "notes": ["BoltzTraP2 interpolated the bands from 16000 irreducible k-points. The sums over the Fermi surface are at 300 K, without spin–orbit coupling. The plasma frequency is Drude's, unscreened. All electrons are taken to have one mean free path λ, which isn't calculated. Correlations that make electrons heavier are left out."], "values": {"plasma_frequency_eV": 7.87, "rms_fermi_velocity_1e5_m_per_s": 5.59, "resistivity_times_mean_free_path_1e-16_ohm_m2": 4.75, "lowest_plasma_frequency_eV": 7.86, "highest_plasma_frequency_eV": 7.88, "resistivity_times_mean_free_path_along_best_axis_1e-16_ohm_m2": 4.74, "resistivity_times_mean_free_path_along_worst_axis_1e-16_ohm_m2": 4.76}, "structure": {"cell": {"a": 6.597, "b": 9.349, "c": 9.351}, "sites": [["Ta", "2a", 0, 0, 0], ["Ta", "4c", 0.2501, 0, 0.2506], ["Nb", "2a", 0, 0, 0.5009], ["Nb", "2b", 0.5, 0, -0.0001], ["Nb", "2b", 0.5, 0, 0.501], ["Nb", "4c", 0.2503, 0, 0.7501], ["Nb", "4d", 0, 0.2495, 0.7504], ["Nb", "4e", 0.5, 0.2495, 0.7504], ["Nb", "8f", 0.2503, 0.2498, 0.5004]], "relaxed_in": "r²SCAN", "starting_structure": "a calculated one from the Alexandria database"}, "ground_state": {"method": "r²SCAN", "program": "dft", "energy_above_hull_meV_per_atom": 0, "magnetic_order": "none"}, "notes_on_the_results": {"notes": ["The plasma frequency is 7.88 eV along a, 7.87 along c and 7.86 along b, with a root mean square of 7.87. On their own k-mesh, these sums have 1.37 states per eV and atom at the Fermi level.", "The resistivity times λ is 4.74 × 10⁻¹⁶ Ω m² along a, 4.75 along c and 4.76 along b, with a harmonic mean of 4.75."]}, "run_times": {"this_property": ["r²SCAN single point with band energies, 39 runs (16 atoms, 144 k-points): from 16 s (bands at 54 k-points) to 5.0 min (bands at 842 k-points) on 16 vCPUs, summing to 58 min.", "BoltzTraP2, band interpolation and Boltzmann transport, 5 runs (16 atoms, 18 bands): from 9 s (124 irreducible k-points) to 32 s (2,110 irreducible k-points) on 4 vCPUs (AMD EPYC), summing to 72 s.", "BoltzTraP2, band interpolation and Boltzmann transport, 2 runs (16 atoms, 18 bands): 1.9 min (5,894 irreducible k-points) and 17 min (16,000 irreducible k-points) on 32 vCPUs (Intel Xeon).", "Together these used 26 vCPU-hours."]}}